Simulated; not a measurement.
{"formula": "Sr2BiAlSe5", "space_group": "Cmc2_1", "property": "lattice thermal conductivity", "of": {"temperature_K": 300}, "method": {"name": "the phonons' Boltzmann equation with three-phonon, four-phonon and isotope scattering, and wave-like tunnelling between branches, on forces from r²SCAN+rVV10", "program": "The DFT code, phono3py 4.13 and FourPhonon 1.3, with our own scripts for the force constants", "known_error": "In our test of r²SCAN near 300 K on 44 crystals that are bonded in three dimensions, it lay typically 13% above single crystals' measured values and 50% above polycrystals', and one in ten was off by a factor of 2."}, "notes": ["The crystal is taken as perfectly ordered, and any mixing of its elements on one kind of site, as in a solid solution, would usually lower the conductivity, and greatly if their masses differ widely.", "The conductivity is a mean over directions, for the perfect lattice as it is at 0 K, whether or not that survives to this temperature.", "The force constants were fitted to the forces in 78 randomly displaced supercells, with Born charges found by perturbation theory with r²SCAN.", "The strongest bonds set the cubic forces' share, which says little of a loosely held atom.", "The carriers' medians are weighted by the heat that each mode carries, and that of the free path needn't be the product of the other two. These medians follow whichever modes still carry the heat, so more scattering can raise them.", "The carriers' speed along a direction is only its part that way, and the figures that name no direction are of the mean.", "Branches are counted from the lowest at each wavevector.", "The phonons' mesh has 390 wavevectors, and a listed mode's share of the heat is that of all its equivalent wavevectors together. The modes nearest Γ also stand for the longer waves that the mesh misses, so their shares, and those of the lowest frequencies, depend on the mesh.", "Tunnelling between branches is in the conductivity, and is left out of the shares of the heat and of the medians.", "An element's sites are numbered in the order in which the structure lists them.", "Wavevectors q are in the reciprocal axes of the conventional cell.", "The vibrations are calculated without spin–orbit coupling, which can shift them with such heavy atoms.", "The remaining notes are on the crystal's structure and ground state.", "Without spin–orbit coupling, the gap in r²SCAN+rVV10 of a compound of Pb, Bi or Po can be far wider than the real one, as it is in PbTe and Bi₂Te₃.", "With spin–orbit coupling a gap in r²SCAN+rVV10 is usually too narrow, so it needn't be nearer the real one than the gap without."], "values": {"conductivity_W_per_m_K": 1.3, "conductivity_by_axis_W_per_m_K": {"a": 2.2, "b": 0.8, "c": 0.92}, "isotopically_pure_conductivity_W_per_m_K": 1.3, "conductivity_in_100_nm_grains_W_per_m_K": 1.0, "conductivity_by_axis_within_one_100_nm_grain_W_per_m_K": {"a": 1.9, "b": 0.58, "c": 0.71}, "frequency_below_which_heat_is_carried_in_100_nm_grains_cm-1": {"50%": 43, "90%": 140}, "percent_of_heat_by_the_lowest_three_branches_in_100_nm_grains": 45, "lattice_thermal_diffusivity_mm2_per_s": 0.9, "isochoric_heat_capacity_MJ_per_m3_K": 1.45, "heat_carriers": {"median_free_path_nm": 15, "median_speed_km_per_s": 1.6, "median_lifetime_ps": 9.2, "percent_of_heat_capacity_that_carries_half_the_heat": 1.2}, "heat_carriers_along_the_best_direction": {"median_speed_km_per_s": 1.3, "median_lifetime_ps": 6.7, "percent_of_heat_capacity_that_carries_half_the_heat": 1.8}, "heat_carriers_along_the_worst_direction": {"median_speed_km_per_s": 1.4, "median_lifetime_ps": 17, "percent_of_heat_capacity_that_carries_half_the_heat": 0.17}, "frequency_below_which_heat_is_carried_cm-1": {"50%": 34, "90%": 125}, "percent_of_heat_by_frequency_cm-1": {"0 to 20": 26, "20 to 40": 32, "40 to 60": 15, "60 to 80": 7, "80 to 100": 6, "100 to 120": 4, "120 to 140": 3, "140 to 160": 1, "160 to 180": 1, "180 to 200": 1, "over 200": 5}, "percent_of_heat_by_branch": {"1": 20, "2": 21, "3": 13, "4": 10, "5": 3, "6": 2, "7 to 54": 32}, "modes_that_carry_the_most_heat": [{"branch": 2, "at": "q = (1/13, 0, 1/5)", "equivalent_wavevectors": 4, "frequency_cm-1": 16, "speed_km_per_s": 2.0, "lifetime_ps": 65, "percent_of_heat": 3.4}, {"branch": 3, "at": "q = (0, 1/3, 0)", "equivalent_wavevectors": 2, "frequency_cm-1": 19, "speed_km_per_s": 3.0, "lifetime_ps": 36, "percent_of_heat": 2.5}, {"branch": 2, "at": "q = (1/13, 1/3, 1/5)", "equivalent_wavevectors": 8, "frequency_cm-1": 21, "speed_km_per_s": 1.9, "lifetime_ps": 29, "percent_of_heat": 2.5}, {"branch": 3, "at": "q = (0, 0, 1/5)", "equivalent_wavevectors": 2, "frequency_cm-1": 17, "speed_km_per_s": 3.2, "lifetime_ps": 38, "percent_of_heat": 2.4}, {"branch": 1, "at": "q = (1/13, 0, 0)", "equivalent_wavevectors": 2, "frequency_cm-1": 13, "speed_km_per_s": 2.1, "lifetime_ps": 60, "percent_of_heat": 2.2}, {"branch": 2, "at": "q = (0, 1/3, 0)", "equivalent_wavevectors": 2, "frequency_cm-1": 13, "speed_km_per_s": 2.1, "lifetime_ps": 65, "percent_of_heat": 2.1}, {"branch": 3, "at": "q = (0, 1/3, 1/5)", "equivalent_wavevectors": 4, "frequency_cm-1": 27, "speed_km_per_s": 2.9, "lifetime_ps": 17, "percent_of_heat": 1.8}, {"branch": 4, "at": "q = (1/13, 1/3, 0)", "equivalent_wavevectors": 4, "frequency_cm-1": 33, "speed_km_per_s": 3.3, "lifetime_ps": 13, "percent_of_heat": 1.8}], "heat_capacity_weighted_anharmonic_linewidth_percent_of_frequency": 2.0, "cubic_forces_at_classical_thermal_displacements_percent_of_harmonic": 20, "four_phonon_percent_of_heat_carrying_phonons_scattering": 10, "tunnelling_percent_of_conductivity": 13}, "structure": {"cell": {"a": 4.112, "b": 18.415, "c": 12.969}, "sites": [["Sr", "4a", 0, 0.1129, 0], ["Sr", "4a", 0, 0.1247, 0.3527], ["Bi", "4a", 0, 0.2046, 0.6494], ["Al", "4a", 0, 0.4468, 0.2618], ["Se", "4a", 0, 0.0301, 0.6619], ["Se", "4a", 0, 0.2869, 0.996], ["Se", "4a", 0, 0.3215, 0.3155], ["Se", "4a", 0, 0.3527, 0.6745], ["Se", "4a", 0, 0.4931, 0.9207]], "relaxed_in": "r²SCAN+rVV10", "starting_structure": "a calculated one from the Alexandria database"}, "ground_state": {"method": "r²SCAN+rVV10", "program": "dft", "energy_above_hull_meV_per_atom": 3, "magnetic_order": "none"}, "notes_on_the_results": {"notes": ["The conductivity would be 13% higher without four-phonon scattering, and 1% lower in the relaxation-time approximation.", "Our own correction for the longest sound waves, which phono3py's mesh samples poorly, gives 11% of the conductivity.", "The grains' walls are taken to scatter every phonon. The conductivity in grains includes 0.17 W/(m K) of tunnelling, which was calculated again with the walls' scattering added to the modes' widths. The values by axis within one grain include tunnelling.", "Tunnelling isn't calculated again for the mean values without four-phonon scattering and with one isotope of each element, but is held at 0.17 W/(m K).", "By the fitted force constants, the lowest optical mode at Γ is 26 cm⁻¹, with 62% of its kinetic energy on Se (35% on Se1 and 12% on Se4) and 28% on Bi; and the lowest mode of the waves that double the cell, at q = (0, 0, 1/2), is 22 cm⁻¹, moving the atoms mostly along b, with 51% of its kinetic energy on Se (15% on Se1 and 12% on Se4), 29% on Bi and 17% on Sr. Under 40 cm⁻¹ the fit can be off by tens of cm⁻¹, and can hide a weak instability. A mode can be low because its atoms are heavy, so these shares needn't show which atom is held most loosely.", "A separate calculation of its harmonic spectrum, by frozen waves, found no imaginary mode at its own wavevectors."]}, "run_times": {"this_property": ["Drawing of randomly displaced supercells: 1 s on 4 vCPUs (AMD EPYC).", "r²SCAN+rVV10 single point, 82 runs: from 10 s (72 atoms, 4 k-points) to 1.8 min (90 atoms, 2×2×2 k-mesh) on 16 vCPUs, summing to 38 min.", "r²SCAN DFPT permittivity and Born charges with their ground state (18 atoms, 40 k-points, further k-points of its own for the field's response): 52 s on 16 vCPUs (AMD EPYC).", "phono3py and FourPhonon, phonon Boltzmann transport with three-phonon scattering and randomly sampled four-phonon processes, after a fit of force constants to given forces (18 atoms, 390 three-phonon q-points): 4.8 min on 16 vCPUs (AMD EPYC).", "Together these used 12 vCPU-hours."]}}